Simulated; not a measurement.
{"series": "Ta adatoms on faces of Rh", "what_changes": "the face", "about": "These values are gathered from the members' own records, and the series may have further members that aren't given here. A pair of members is compared in the methods that have both. The methods disagree on it if two put it in opposite orders, each by more than any stated margin, and it's otherwise too close to tell if one is within that margin. Signs are counted likewise. A percentage is null where the mean size is within the margin. Agreement between methods doesn't show that they're right.", "quantities": [{"quantity": "barrier for hopping, in the easiest direction, in eV", "methods_and_checks": ["Plane-wave PAW in the DFT code. Sites and paths were searched on a learned potential that was corrected to each member's first method, and were converged in every semilocal one, while any hybrid's values are single points. A barrier for hopping is the highest saddle on the lowest route that was found from the adatom's lowest site to a copy of it, less that site's energy. On flat faces, mostly of metals, r²SCAN+rVV10's barriers have a median error of 26% against 87 measurements, which misses our mark of 20%."], "members": [{"member": "Rh(100)", "note": "Its own record lists a doubt, and the adatom is only metastable on the surface. A rearranged structure has an adsorption energy of -9.16 eV in r²SCAN+rVV10.", "r²SCAN+rVV10": 1.372, "PBEsol": 1.36, "RPBE": 1.278}, {"member": "Rh(110)", "note": "Its own record lists a doubt, and the adatom is only metastable on the surface. A rearranged structure has an adsorption energy of -10.21 eV in PBEsol.", "PBEsol": 0.358, "r²SCAN+rVV10": 0.292, "RPBE": 0.309}, {"member": "Rh(111)", "note": "Its own record lists a doubt.", "PBEsol": 0.415, "r²SCAN+rVV10": 0.417, "RPBE": 0.385}], "agreement": {"margin": 0.02, "all methods": {"on_each_member's_sign": {"agree": 3, "disagree": 0}, "on_each_pair's_order": {"agree": 3, "disagree": 0}}, "PBEsol against r²SCAN+rVV10": {"on_each_member's_sign": {"agree": 3, "disagree": 0}, "on_each_pair's_order": {"agree": 3, "disagree": 0}, "mean_difference": 0.0173, "mean_absolute_difference_as_percent_of_the_mean_size": 3.8, "mean_absolute_difference_in_changes_between_members_as_percent_of_their_mean_size": 7.2}, "RPBE against r²SCAN+rVV10": {"on_each_member's_sign": {"agree": 3, "disagree": 0}, "on_each_pair's_order": {"agree": 3, "disagree": 0}, "mean_difference": -0.0363, "mean_absolute_difference_as_percent_of_the_mean_size": 6.9, "mean_absolute_difference_in_changes_between_members_as_percent_of_their_mean_size": 10.3}}}, {"quantity": "barrier for exchange with a surface atom, in eV", "methods_and_checks": ["Plane-wave PAW in the DFT code. Sites and paths were searched on a learned potential that was corrected to each member's first method, and were converged in every semilocal one, while any hybrid's values are single points. In an exchange the adatom takes a surface atom's place, and that atom becomes the adatom. On flat faces, mostly of metals, r²SCAN+rVV10's barriers have a median error of 26% against 87 measurements, which misses our mark of 20%."], "members": [{"member": "Rh(100)", "note": "Its own record lists a doubt, and the adatom is only metastable on the surface. A rearranged structure has an adsorption energy of -9.16 eV in r²SCAN+rVV10.", "r²SCAN+rVV10": 1.147, "PBEsol": 1.259, "RPBE": 1.009}, {"member": "Rh(110)", "note": "Its own record lists a doubt, and the adatom is only metastable on the surface. A rearranged structure has an adsorption energy of -10.21 eV in PBEsol.", "PBEsol": 0.39, "r²SCAN+rVV10": 0.273, "RPBE": 0.3}], "agreement": {"margin": 0.02, "all methods": {"on_each_member's_sign": {"agree": 2, "disagree": 0}, "on_each_pair's_order": {"agree": 1, "disagree": 0}}, "PBEsol against r²SCAN+rVV10": {"on_each_member's_sign": {"agree": 2, "disagree": 0}, "on_each_pair's_order": {"agree": 1, "disagree": 0}, "mean_difference": 0.114, "mean_absolute_difference_as_percent_of_the_mean_size": 16.1, "mean_absolute_difference_in_changes_between_members_as_percent_of_their_mean_size": 0.6}, "RPBE against r²SCAN+rVV10": {"on_each_member's_sign": {"agree": 2, "disagree": 0}, "on_each_pair's_order": {"agree": 1, "disagree": 0}, "mean_difference": -0.0555, "mean_absolute_difference_as_percent_of_the_mean_size": 11.6, "mean_absolute_difference_in_changes_between_members_as_percent_of_their_mean_size": 18.9}}}, {"quantity": "adsorption energy, in eV", "methods_and_checks": ["Plane-wave PAW in the DFT code. Sites and paths were searched on a learned potential that was corrected to each member's first method, and were converged in every semilocal one, while any hybrid's values are single points. An adsorption energy is from the clean slab and the free atom, and is negative where the atom binds. Against 26 measured adsorption energies of metal atoms, nearly all on metals, r²SCAN+rVV10's median error is 26% (0.53 eV; always guessing the measured median gives 15%), and it binds too strongly in 21. That misses our mark of 10%."], "members": [{"member": "Rh(100)", "note": "Its own record lists a doubt, and the adatom is only metastable on the surface. A rearranged structure has an adsorption energy of -9.16 eV in r²SCAN+rVV10.", "r²SCAN+rVV10": -8.901, "PBEsol": -9.425, "RPBE": -7.929}, {"member": "Rh(110)", "note": "Its own record lists a doubt, and the adatom is only metastable on the surface. A rearranged structure has an adsorption energy of -10.21 eV in PBEsol.", "PBEsol": -9.478, "r²SCAN+rVV10": -8.755, "RPBE": -7.916}, {"member": "Rh(111)", "note": "Its own record lists a doubt.", "PBEsol": -8.699, "r²SCAN+rVV10": -8.084, "RPBE": -7.262}], "agreement": {"margin": 0.02, "all methods": {"on_each_member's_sign": {"agree": 3, "disagree": 0}, "on_each_pair's_order": {"agree": 2, "disagree": 1}}, "PBEsol against r²SCAN+rVV10": {"on_each_member's_sign": {"agree": 3, "disagree": 0}, "on_each_pair's_order": {"agree": 2, "disagree": 1}, "mean_difference": -0.621, "mean_absolute_difference_as_percent_of_the_mean_size": 7.2, "mean_absolute_difference_in_changes_between_members_as_percent_of_their_mean_size": 24.4}, "RPBE against r²SCAN+rVV10": {"on_each_member's_sign": {"agree": 3, "disagree": 0}, "on_each_pair's_order": {"agree": 2, "disagree": 0, "too_close_to_tell": 1}, "mean_difference": 0.878, "mean_absolute_difference_as_percent_of_the_mean_size": 10.2, "mean_absolute_difference_in_changes_between_members_as_percent_of_their_mean_size": 18.4}}}]}